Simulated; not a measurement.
{"formula": "MgTiPt2", "space_group": "P4/mmm", "property": "altermagnetism and spin splitting", "method": {"name": "r²SCAN", "program": "dft", "known_error": "Its classing of a given order agreed with a second analysis for all 137 antiferromagnets in our tests, so it is as sure as the calculated order and structure."}, "notes": ["The values leave out spin–orbit coupling.", "The remaining notes are on the crystal's structure and ground state.", "r²SCAN can give a metal moments that are too large, or that the real one lacks, and can choose the wrong order."], "caution": "The crystal's structure or ground state is in some doubt; see the notes after the results.", "values": {"is_altermagnet": false, "largest_spin_moment_within_a_sphere_μB": 0.57}, "structure": {"cell": {"a": 2.896, "c": 7.371}, "sites": [["Mg", "1a", 0, 0, 0], ["Ti", "1b", 0, 0, 0.5], ["Pt", "2h", 0.5, 0.5, 0.2545]], "relaxed_in": "r²SCAN", "starting_structure": "a calculated one from the Alexandria database"}, "ground_state": {"method": "r²SCAN", "program": "dft", "energy_above_hull_meV_per_atom": 0, "magnetic_order": "antiferromagnetic", "kind_of_order_is_decided_in_this_method": false}, "notes_on_the_results": {"notes": ["In the calculated order, spins are parallel out to 6.48 Å, and opposed in all of the Ti–Ti pairs at 7.37 Å and in all at 7.92 Å. The real crystal's pattern can be another.", "It isn't an altermagnet, since a translation takes one spin's atoms to the other's, which makes the two spins' bands the same at every k-point. None of the orders that were searched is one.", "The remaining notes are on the crystal's structure and ground state.", "Learned potentials relaxed some other structures of this formula and put them higher, and DFT didn't calculate them, so one may still be lower.", "The magnetic order is undecided, since the lowest states are too close to rank with confidence."]}}